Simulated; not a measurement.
{"formula": "Rb3NaW2O8", "space_group": "P-3m1", "property": "quasiparticle band gap", "method": {"name": "G₀W₀ from r²SCAN, without phonons or spin–orbit coupling, but for the values that name the coupling", "program": "dft", "known_error": "In our tests on 47 oxides of early transition metals, G₀W₀ from r²SCAN was nearly always too wide: by 0.3 eV on average against ten band gaps, and by 1.2 against 37 edges of absorption. With Ti, V or Cr that is probably partly because our basis is incomplete."}, "notes": ["For the gap with spin–orbit coupling, each band edge is moved as the coupling moves it in r²SCAN.", "Excitons absorb light below this gap: by some tens of meV in a covalent semiconductor, by up to several tenths of an eV in an oxide, and by 1 to 4 eV where molecular ions or separate groups, such as NO₂⁻ or VO₄³⁻, hold them.", "The DFT code gives the quasiparticle levels, and our own scripts extrapolate them in plane waves and k-points and interpolate them onto a denser mesh of k-points."], "caution": "Some of these results are doubtful; see the notes after them.", "values": {"band_gap_eV": 7.65, "gap_type": "indirect, but nearly direct", "valence_top_at": "M", "conduction_bottom_at": "Γ", "least_direct_gap_eV": 7.68, "least_direct_gap_at": "Γ", "numerical_error_eV": 0.1, "quasiparticle_weight_at_valence_top": 0.78, "quasiparticle_weight_at_conduction_bottom": 0.87, "gap_between_the_same_states_in_r²SCAN_eV": 5.58, "gap_between_the_same_states_with_bare_exchange_eV": 14.3, "band_gap_with_spin_orbit_eV": 7.64, "least_direct_gap_with_spin_orbit_eV": 7.65}, "structure": {"cell": {"a": 6.148, "c": 7.902}, "sites": [["Rb", "1a", 0, 0, 0], ["Rb", "2d", "1/3", "2/3", 0.3422], ["Na", "1b", 0, 0, 0.5], ["W", "2d", "1/3", "2/3", 0.7778], ["O", "2d", "1/3", "2/3", 0.0018], ["O", "6i", 0.1771, 0.8229, 0.6958]], "relaxed_in": "r²SCAN", "starting_structure": "a calculated one from the Materials Project"}, "ground_state": {"method": "r²SCAN", "program": "dft", "energy_above_hull_meV_per_atom": 1, "band_gap_eV": 5.58, "band_gap_with_spin_orbit_eV": 5.58, "magnetic_order": "none"}, "notes_on_the_results": {"notes": ["Other k-points, in another valley or along a flat band, lie so near an edge in energy that whether the gap is direct is too close to tell. Taken at face value, the valence band is 0.03 eV lower at Γ than at M.", "On 36 k-points, with the screening and the empty bands cut off at 100 eV, G₀W₀'s gap is an unconverged 7.05 eV. Extrapolating the mesh, from 18 and 36 points, changes that by 0.00 eV. Extrapolating the basis, by runs with harder PAW files and cutoffs of up to 260 eV on a coarser mesh, and by a remainder that is fitted to higher cutoffs in small cells, changes it by +0.60 eV. The numerical error is about ±0.10 eV, mostly from the basis.", "Leaving out phonons usually makes so wide a gap wider than the real one, but G₀W₀ itself can fall short here, and the two errors then partly cancel: against measured gaps with the phonons' narrowing removed, G₀W₀ from r²SCAN was 0.3 eV too narrow in MgO and 0.9 in LiF.", "Spin–orbit coupling changes r²SCAN's gap by under 0.02 eV."]}, "run_times": {"this_property": ["G₀W₀@r²SCAN quasiparticle energies with their ground state, 4 runs (14 atoms): from 12 s (4 k-points, 643 bands, 100 eV screening cutoff) to 59 s (4 k-points, 1,315 bands, 165 eV screening cutoff) on 4 vCPUs (Intel Xeon), summing to 2.4 min.", "G₀W₀@r²SCAN quasiparticle energies with their ground state, 2 runs (14 atoms): 24 s (36 k-points, 643 bands, 100 eV screening cutoff) and 77 s (4 k-points, 2,532 bands, 260 eV screening cutoff) on 16 vCPUs (Intel Xeon).", "r²SCAN single point with band energies (14 atoms, 36 k-points, bands at 8 k-points): 7 s on 4 vCPUs (Intel Xeon).", "r²SCAN+SOC single point with band energies (14 atoms, 36 k-points, with a search for the band edges over many further k-points): 15 s on 16 vCPUs (Intel Xeon).", "Together these used 41 vCPU-minutes."]}}